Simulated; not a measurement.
{"formula": "Sr(NO3)2", "space_group": "Pa-3", "property": "infrared spectrum", "method": {"name": "r²SCAN, from the harmonic vibrations at Γ and the Born charges", "program": "dft", "known_error": "In our tests of r²SCAN on 200 measured infrared and Raman lines of 41 crystals, half of the frequencies were within 1.6% and nine in ten within 7%, soft ones worst, but no intensity was compared with a measurement."}, "notes": ["By symmetry, the optical modes are 4Ag + 4Eg + 12Tg, seen in Raman spectra alone; 14Tu, seen in infrared spectra alone; and 5Au + 5Eu, seen in neither.", "The lines are at their harmonic, transverse frequencies. Stability away from Γ wasn't calculated. Intensities are areas, averaged over directions and for a mole of the formula as it's written. A relative one has the largest as 100, and is null where symmetry forbids the line. Only the main shares of the kinetic energy are given. A line with no motion named may still stretch bonds.", "The remaining notes are on the crystal's structure and ground state.", "The gap in r²SCAN is typically 20 to 30% too narrow, by our tests."], "values": {"infrared_active_lines": 14, "strongest_line_cm-1": 1385, "its_intensity_km_per_mol": 3323, "total_intensity_km_per_mol": 4070, "highest_polar_longitudinal_frequency_cm-1": 1480, "lines": [{"frequency_cm-1": 62, "symmetry": "Tu", "relative_intensity": 0, "raman_active": false, "kinetic_energy": "O 50%, Sr 40%"}, {"frequency_cm-1": 69, "symmetry": "Ag", "relative_intensity": null, "raman_active": true, "kinetic_energy": "O 77%, N 23%", "motion": "shifts NO₃ groups"}, {"frequency_cm-1": 73, "symmetry": "Eu", "relative_intensity": null, "raman_active": false, "kinetic_energy": "Sr 69%, O 24%"}, {"frequency_cm-1": 97, "symmetry": "Tg", "relative_intensity": null, "raman_active": true, "kinetic_energy": "O 87%", "motion": "shifts NO₃ groups"}, {"frequency_cm-1": 99, "symmetry": "Au", "relative_intensity": null, "raman_active": false, "kinetic_energy": "Sr 58%, O 42%"}, {"frequency_cm-1": 113, "symmetry": "Tg", "relative_intensity": null, "raman_active": true, "kinetic_energy": "O 87%", "motion": "shifts NO₃ groups"}, {"frequency_cm-1": 113, "symmetry": "Tu", "relative_intensity": 3, "raman_active": false, "kinetic_energy": "O 52%, Sr 35%"}, {"frequency_cm-1": 116, "symmetry": "Tu", "relative_intensity": 0, "raman_active": false, "kinetic_energy": "O 58%, Sr 41%", "motion": "turns NO₃ groups"}, {"frequency_cm-1": 132, "symmetry": "Eg", "relative_intensity": null, "raman_active": true, "kinetic_energy": "O 78%, N 22%", "motion": "shifts NO₃ groups"}, {"frequency_cm-1": 133, "symmetry": "Tu", "relative_intensity": 0, "raman_active": false, "kinetic_energy": "Sr 68%, O 28%"}, {"frequency_cm-1": 145, "symmetry": "Eu", "relative_intensity": null, "raman_active": false, "kinetic_energy": "O 76%, Sr 20%", "motion": "turns NO₃ groups"}, {"frequency_cm-1": 160, "symmetry": "Au", "relative_intensity": null, "raman_active": false, "kinetic_energy": "O 76%, N 20%", "motion": "shifts NO₃ groups"}, {"frequency_cm-1": 162, "symmetry": "Tu", "relative_intensity": 7, "raman_active": false, "kinetic_energy": "O 51%, Sr 36%", "motion": "shifts NO₃ groups"}, {"frequency_cm-1": 163, "symmetry": "Tg", "relative_intensity": null, "raman_active": true, "kinetic_energy": "O 91%", "motion": "turns NO₃ groups"}, {"frequency_cm-1": 170, "symmetry": "Tg", "relative_intensity": null, "raman_active": true, "kinetic_energy": "O 83%, N 17%", "motion": "shifts NO₃ groups"}, {"frequency_cm-1": 172, "symmetry": "Tu", "relative_intensity": 0, "raman_active": false, "kinetic_energy": "O 72%, Sr 16%"}, {"frequency_cm-1": 172, "symmetry": "Eu", "relative_intensity": null, "raman_active": false, "kinetic_energy": "O 77%"}, {"frequency_cm-1": 177, "symmetry": "Tg", "relative_intensity": null, "raman_active": true, "kinetic_energy": "O 86%", "motion": "shifts NO₃ groups"}, {"frequency_cm-1": 181, "symmetry": "Au", "relative_intensity": null, "raman_active": false, "kinetic_energy": "O 58%, Sr 39%"}, {"frequency_cm-1": 193, "symmetry": "Tu", "relative_intensity": 0, "raman_active": false, "kinetic_energy": "O 83%, Sr 17%", "motion": "turns NO₃ groups"}, {"frequency_cm-1": 195, "symmetry": "Ag", "relative_intensity": null, "raman_active": true, "kinetic_energy": "O 100%", "motion": "turns NO₃ groups"}, {"frequency_cm-1": 196, "symmetry": "Eg", "relative_intensity": null, "raman_active": true, "kinetic_energy": "O 99%", "motion": "turns NO₃ groups"}, {"frequency_cm-1": 211, "symmetry": "Tg", "relative_intensity": null, "raman_active": true, "kinetic_energy": "O 96%", "motion": "turns NO₃ groups"}, {"frequency_cm-1": 222, "symmetry": "Tu", "relative_intensity": 0, "raman_active": false, "kinetic_energy": "O 92%", "motion": "turns NO₃ groups"}, {"frequency_cm-1": 741, "symmetry": "Eu", "relative_intensity": null, "raman_active": false, "kinetic_energy": "O 94%", "motion": "bends NO₃ groups"}, {"frequency_cm-1": 742, "symmetry": "Tu", "relative_intensity": 0, "raman_active": false, "kinetic_energy": "O 94%", "motion": "bends NO₃ groups"}, {"frequency_cm-1": 743, "symmetry": "Eg", "relative_intensity": null, "raman_active": true, "kinetic_energy": "O 94%", "motion": "bends NO₃ groups"}, {"frequency_cm-1": 744, "symmetry": "Tu", "relative_intensity": 1, "raman_active": false, "kinetic_energy": "O 93%", "motion": "bends NO₃ groups"}, {"frequency_cm-1": 745, "symmetry": "Tg", "relative_intensity": null, "raman_active": true, "kinetic_energy": "O 94%", "motion": "bends NO₃ groups"}, {"frequency_cm-1": 748, "symmetry": "Tg", "relative_intensity": null, "raman_active": true, "kinetic_energy": "O 94%", "motion": "bends NO₃ groups"}, {"frequency_cm-1": 814, "symmetry": "Tu", "relative_intensity": 1, "raman_active": false, "kinetic_energy": "N 77%, O 23%", "motion": "bends NO₃ groups"}, {"frequency_cm-1": 814, "symmetry": "Au", "relative_intensity": null, "raman_active": false, "kinetic_energy": "N 76%, O 24%", "motion": "bends NO₃ groups"}, {"frequency_cm-1": 816, "symmetry": "Tg", "relative_intensity": null, "raman_active": true, "kinetic_energy": "N 76%, O 24%", "motion": "bends NO₃ groups"}, {"frequency_cm-1": 817, "symmetry": "Ag", "relative_intensity": null, "raman_active": true, "kinetic_energy": "N 77%, O 23%", "motion": "bends NO₃ groups"}, {"frequency_cm-1": 1082, "symmetry": "Tg", "relative_intensity": null, "raman_active": true, "kinetic_energy": "O 100%", "motion": "stretches N–O symmetrically"}, {"frequency_cm-1": 1082, "symmetry": "Tu", "relative_intensity": 0, "raman_active": false, "kinetic_energy": "O 100%", "motion": "stretches N–O symmetrically"}, {"frequency_cm-1": 1083, "symmetry": "Au", "relative_intensity": null, "raman_active": false, "kinetic_energy": "O 100%", "motion": "stretches N–O symmetrically"}, {"frequency_cm-1": 1083, "symmetry": "Ag", "relative_intensity": null, "raman_active": true, "kinetic_energy": "O 100%", "motion": "stretches N–O symmetrically"}, {"frequency_cm-1": 1385, "symmetry": "Tu", "relative_intensity": 100, "raman_active": false, "kinetic_energy": "N 71%, O 29%", "motion": "stretches N–O antisymmetrically"}, {"frequency_cm-1": 1397, "symmetry": "Eg", "relative_intensity": null, "raman_active": true, "kinetic_energy": "N 72%, O 28%", "motion": "stretches N–O antisymmetrically"}, {"frequency_cm-1": 1430, "symmetry": "Tg", "relative_intensity": null, "raman_active": true, "kinetic_energy": "N 71%, O 29%", "motion": "stretches N–O antisymmetrically"}, {"frequency_cm-1": 1444, "symmetry": "Eu", "relative_intensity": null, "raman_active": false, "kinetic_energy": "N 71%, O 29%", "motion": "stretches N–O antisymmetrically"}, {"frequency_cm-1": 1452, "symmetry": "Tg", "relative_intensity": null, "raman_active": true, "kinetic_energy": "N 71%, O 29%", "motion": "stretches N–O antisymmetrically"}, {"frequency_cm-1": 1460, "symmetry": "Tu", "relative_intensity": 9, "raman_active": false, "kinetic_energy": "N 71%, O 29%", "motion": "stretches N–O antisymmetrically"}]}, "structure": {"cell": {"a": 7.767}, "sites": [["Sr", "4a", 0, 0, 0], ["N", "8c", 0.3412, 0.3412, 0.3412], ["O", "24d", 0.0273, 0.7296, 0.7806]], "relaxed_in": "r²SCAN", "starting_structure": "a measured one from the Crystallography Open Database"}, "ground_state": {"method": "r²SCAN", "program": "dft", "energy_above_hull_meV_per_atom": 0, "magnetic_order": "none"}, "notes_on_the_results": {"notes": ["The Born charges, as means over directions and each element's atoms, are 2.48 for Sr, 1.94 for N and −1.06 for O. A flat surface's strongest phonon polariton, at which the permittivity is −1, lies at 1429 cm⁻¹."]}, "run_times": {"this_property": ["r²SCAN DFPT Γ-point phonons, permittivity and Born charges with their ground state (36 atoms, 3×3×3 k-mesh, 3×3×3 k-mesh for the density and further k-points of its own for the field's response): 47 s on 16 vCPUs (AMD EPYC)."]}}